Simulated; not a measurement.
{"formula": "C9H7Br2NO2", "space_group": "Cc", "property": "orbital make-up of the electronic states", "method": {"name": "r²SCAN+rVV10, with Löwdin's projections of the states", "program": "our DFT code", "known_error": "In our tests on 61 crystals, our DFT code and VASP agreed within 0.05 eV on a centre and 1 point on a share nine times in ten, but another choice of orbitals often changes a share by 10 to 60% of itself, and typically moves a centre by 0.1 eV, or by 0.3 for an early metal's d and 0.7 for a metal's p."}, "notes": ["Our DFT code projects the states on free atoms' orbitals, made orthogonal by Löwdin's method, and our own script averages over energy, so counts and shares are approximate.", "A shell's centre is the mean energy of the middle 80% of its filled states, over all its element's atoms, and its marks are the means around their 10% and 90% points. Its count includes its share of the bonds, so a formally empty shell has one too.", "What a shell has below the lowest energy that is counted, as in the 2s bands of N, O and F, is left out, so its count can be short.", "Energies are from the valence-band top, and states are counted down to −12 eV. A shell may have gaps between its marks, so its centre is a mean and needn't be a level. Weight in a distant band can pull a mark far out, and the centre too.", "The shares of the highest filled and the lowest empty state are means over any states that are degenerate with them. Those within 0.3 eV can differ, since a flatter band nearby can outweigh that state.", "The rest of the states lies in shells that aren't named, such as most elements' outer s, or in no orbital, as between the atoms.", "These states are calculated without spin–orbit coupling, which would split Br 4p.", "The remaining notes are on the crystal's structure and ground state.", "In a crystal of molecules, the gap in r²SCAN+rVV10 was typically 35 to 45% narrower than by G₀W₀ in our tests."], "values": {"filled_shells": {"C 2p": {"electrons_per_atom": 2.6, "centre_eV": -5.47, "lower_mark_eV": -9.3, "upper_mark_eV": -1.5}, "H 1s": {"electrons_per_atom": 0.6, "centre_eV": -5.76, "lower_mark_eV": -9.2, "upper_mark_eV": -2.5}, "O 2p": {"electrons_per_atom": 4.4, "centre_eV": -4.68, "lower_mark_eV": -9.0, "upper_mark_eV": -1.2}, "N 2p": {"electrons_per_atom": 3.5, "centre_eV": -3.93, "lower_mark_eV": -5.4, "upper_mark_eV": -3.3}, "Br 4p": {"electrons_per_atom": 5.0, "centre_eV": -2.75, "lower_mark_eV": -5.9, "upper_mark_eV": -1.1}}, "shares_within_0.3_eV_of_the_valence_band_top_percent": {"C 2p": 57, "Br 4p": 25, "O 2p": 16, "H 1s": 1, "the rest": 1}, "shares_within_0.3_eV_of_the_conduction_band_bottom_percent": {"C 2p": 66, "Br 4p": 13, "N 2p": 3, "O 2p": 1, "H 1s": 1, "the rest": 16}, "shares_of_the_highest_filled_state_percent": {"C 2p": 57, "Br 4p": 24, "O 2p": 16, "H 1s": 1, "N 2p": 1, "the rest": 1}, "shares_of_the_lowest_empty_state_percent": {"C 2p": 74, "Br 4p": 7, "N 2p": 3, "H 1s": 1, "the rest": 14}}, "structure": {"cell": {"a": 16.714, "b": 3.916, "c": 14.65, "beta": 93.69}, "sites": [["C", "4a", 0, 0.026, 0], ["C", "4a", 0.0175, 0.3593, 0.1666], ["C", "4a", 0.0748, 0.1412, 0.0333], ["C", "4a", 0.0854, 0.3107, 0.1169], ["C", "4a", 0.2054, 0.229, 0.2088], ["C", "4a", 0.3475, 0.273, 0.933], ["C", "4a", 0.351, 0.4421, 0.0209], ["C", "4a", 0.4335, 0.4245, 0.5502], ["C", "4a", 0.4419, 0.2562, 0.6347], ["H", "4a", 0.172, 0.159, 0.2676], ["H", "4a", 0.2237, -0.0011, 0.1737], ["H", "4a", 0.2574, 0.3822, 0.2309], ["H", "4a", 0.3057, 0.3548, 0.5181], ["H", "4a", 0.3309, 0.2611, 0.0719], ["H", "4a", 0.3838, 0.1361, 0.7423], ["H", "4a", 0.4942, 0.39, 0.9355], ["O", "4a", 0.1572, 0.4424, 0.1465], ["O", "4a", 0.3746, 0.2155, 0.679], ["N", "4a", 0.3457, 0.1339, 0.8634], ["Br", "4a", 0.029, 0.4204, 0.7811], ["Br", "4a", 0.1644, 0.0627, 0.9637]], "relaxed_in": "r²SCAN+rVV10", "starting_structure": "a measured one from the Crystallography Open Database"}, "ground_state": {"method": "r²SCAN+rVV10", "program": "our DFT code", "energy_above_hull_meV_per_atom": 347, "magnetic_order": "none"}, "run_times": {"this_property": ["Our DFT code, r²SCAN+rVV10 single point with density of states (42 atoms, 147 k-points, 900-point k-mesh for the density of states): 3.3 min on 16 vCPUs (AMD EPYC)."]}}